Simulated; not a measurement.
{"formula": "Sr2Rh5Sn4", "space_group": "Fmmm", "property": "orbital make-up of the electronic states", "method": {"name": "r²SCAN, with Löwdin's projections of the states", "program": "our DFT code", "known_error": "In our tests on 61 crystals, our DFT code and VASP agreed within 0.05 eV on a centre and 1 point on a share nine times in ten, but another choice of orbitals often changes a share by 10 to 60% of itself, and typically moves a centre by 0.1 eV, or by 0.3 for an early metal's d and 0.7 for a metal's p."}, "notes": ["Our DFT code projects the states on free atoms' orbitals, made orthogonal by Löwdin's method, and our own script averages over energy, so counts and shares are approximate.", "A shell's centre is the mean energy of the middle 80% of its filled states, over all its element's atoms, and its marks are the means around their 10% and 90% points. Its count includes its share of the bonds, so a formally empty shell has one too.", "Energies are from the Fermi level, and states are counted down to −12 eV, or −17 for Sn 5s and Sn 5p. A shell may have gaps between its marks, so its centre is a mean and needn't be a level. Weight in a distant band can pull a mark far out, and the centre too.", "Densities of states are of both spins, and are converged to about 5%, except beside narrow peaks and in dips. Those at the Fermi level are averaged over about 0.1 eV, so beside a steep edge they take in its tail.", "The rest of the states lies in shells that aren't named, such as most elements' outer s, or in no orbital, as between the atoms. Most metals' empty p shells aren't projected on, so their neighbours' counts and shares take in part of that weight.", "The empty d shell of Sr is projected on for the shares, and not for the counts.", "The d shell of Sr is wide enough to take in part of the neighbours' states, so its weight at the Fermi level can be too high.", "These states are calculated without spin–orbit coupling, which would split Sn 5p."], "values": {"filled_shells": {"Rh 4d": {"electrons_per_atom": 8.6, "centre_eV": -2.27, "lower_mark_eV": -4.1, "upper_mark_eV": -1.0}, "Sn 5s": {"electrons_per_atom": 1.4, "centre_eV": -7.97, "lower_mark_eV": -9.3, "upper_mark_eV": -3.7}, "Sn 5p": {"electrons_per_atom": 2.7, "centre_eV": -3.26, "lower_mark_eV": -5.4, "upper_mark_eV": -0.9}}, "states_at_the_fermi_level_per_eV_per_atom": 0.46, "mean_states_per_eV_per_atom_in_ranges_from_the_fermi_level": {"−1.5 to 0 eV": 0.83, "−0.3 to 0 eV": 0.34, "0 to 0.3 eV": 0.41, "0 to 1.5 eV": 0.5}, "shares_at_the_fermi_level_percent": {"Rh 4d": 47, "Sn 5p": 29, "Sr 4d": 10, "Sn 5s": 4, "the rest": 9}, "states_at_the_fermi_level_per_eV_per_atom_of_its_element": {"Sr 4d": 0.26, "Rh 4d": 0.48, "Sn 5s": 0.051, "Sn 5p": 0.37}}, "structure": {"cell": {"a": 6.014, "b": 10.368, "c": 15.543}, "sites": [["Sr", "8i", 0, 0, 0.3762], ["Rh", "4a", 0, 0, 0], ["Rh", "8e", 0.25, 0.25, 0], ["Rh", "8f", 0.25, 0.25, 0.25], ["Sn", "16m", 0, 0.162, 0.1282]], "relaxed_in": "r²SCAN", "starting_structure": "a calculated one from the Alexandria database"}, "ground_state": {"method": "r²SCAN", "program": "our DFT code", "energy_above_hull_meV_per_atom": 32, "magnetic_order": "none"}, "notes_on_the_results": {"notes": ["Within 1.5 eV of the Fermi level the density of states, per eV and atom and averaged over about 0.1 eV, is highest (1.66) at the lower end of that range. Within 1.5 eV of the Fermi level it is lowest (0.23) at −0.30 eV."]}, "run_times": {"this_property": ["Our DFT code, r²SCAN single point with density of states, 2 runs (11 atoms, 7×7×7 k-mesh, 13×13×13 k-mesh for the density of states): 44 to 61 s each on 16 vCPUs (AMD EPYC).", "Of these, the runs added for the analysis of the shells (methods run: r²SCAN) used 16 vCPU-minutes.", "Of these, the runs added for the analysis of the Fermi level (methods run: r²SCAN) used 12 vCPU-minutes.", "A calculation may also rest on runs that weren't added for it."]}}